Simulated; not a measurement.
{"step": "B2* → 2 B*", "face": "RhAl(110)", "about": "Part of a survey of atoms and small clusters of C, B, Si and P, some with N or O, which a precursor or co-reactant might leave in the thermal atomic layer deposition of RhAl on itself. The slab was cut from the crystal at rev-vdW-DF2's lattice (a = 2.990 Å), and is 6.4 Å thick, with its lowest 50% of atoms held and Al and Rh outermost. In rev-vdW-DF2 it had the lowest surface energy of 8 endings of 5 low-index faces that aren't polar, each in its smallest cell, at chemical potentials midway between those of the film's equilibria with its two neighbouring solids. In rev-vdW-DF2's tests of this slab with Cl, CO and an adatom, a finer k-mesh than the energies' moved an energy of adsorption by up to 0.04 eV (2.3%), a wider cell (where the site was the same) by 0.009 eV (0.5%), and more held layers by 0.06 eV (3.7%), where the percentages are of those energies' mean size.", "method": "Plane-wave PAW DFT in our DFT code. rev-vdW-DF2 made the structures and vibrations, from starts that learned potentials proposed, and r²SCAN+rVV10, optB88-vdW and RPBE are single points on those structures. optB88-vdW is close kin to rev-vdW-DF2, so their agreement shows little, and RPBE has no dispersion, so it binds large fragments too weakly. A star marks what is adsorbed. Each fragment is alone in its cell on a clean face, where a film that grows is crowded and rough. Energies are electronic, with no zero-point energy unless they say so. The slab is Al32Rh32, with its lowest 32 atoms held, in a cell of 1.01 nm² by 20 Å, with a dipole correction. Its k-mesh is 2×2 shifted for structures and 3×3 for energies, which are extrapolated from a Gaussian smearing of 0.2 eV. Each energy had a search for lower electronic states. rev-vdW-DF2's also tested for a magnet, and the other methods have spin only where it found one. Wavenumbers are with the slab held still, so by the reduced mass the stretch of a bond to one of its atoms is too low, by up to about half where that atom is much the lighter. Reactants and products are each at their lowest found, and apart, from runs that aren't among those timed here. Atoms count as bonded within 1.22 times the sum of their covalent radii plus 0.1 Å, and hollows of different stacking aren't told apart.", "search": "The learned potential PET-MAD began 18 scans and 40 guesses with the bonds half made, and refined the lowest, which it also tried at 24 other places. Another learned potential climbed from 32 copies of the lowest tops. DFT tried 1 of the lowest paths, and a lower one may exist. Moves between sites and conformers are taken to be faster than the step. One calculator jumped between all these structures, which is the likely cause of any warning on its trajectory's energy.", "known_errors": ["Against 15 barriers of small molecules on Ru, Rh, Ir and NiAl, derived from measurements (three are those of functionals that match molecular beams, one of them RPBE), the mean absolute error was 0.41 eV (46% of the mean size) in rev-vdW-DF2, 0.50 (55%) in r²SCAN+rVV10, 0.35 (39%) in optB88-vdW and 0.16 (18%) in RPBE. On average rev-vdW-DF2 put the 7 from the gas 0.56 eV (77%) too low, the 5 splittings on the surface 0.29 eV (31%) too low and the 3 recombinations 0.28 eV (22%) too high. In rev-vdW-DF2, 29 differences between them of over 0.2 eV (0.87 on average) were 58% off, and 86% had the right sign. So rev-vdW-DF2 missed our pass mark (0.2 eV and 25%, with differences under 50% off and 85% right in sign). RPBE met it. Trends between faces are barely tested. No measured case had a halogen, a precursor or a large ligand, or was on Mo or a silicide.", "No measured case had B, Si, P, a bare cluster or a C–C scission, and the error in an energy of formation grows with each atom.", "A random 162 steps were searched again on PET-MAD alone, about three times as hard and from another seed. In rev-vdW-DF2 its top was over 0.1 eV lower (about 14% of a typical barrier) in 24, and that much higher in 11. Only 10 of the lower ones were converged saddles that lead to the products, and those were at most 0.5 eV lower.", "As a test of the program alone, VASP made r²SCAN+rVV10 single points on the same structures for 1099 steps of smaller fragments without spin. Its barriers differed from our DFT code's by a mean 0.004 eV (0.6% of their mean size), and by at most 0.03."], "outcome": "The top is a saddle that was converged on DFT's forces, with a negative curvature along its mode. DFT relaxations from its two sides gave the structures before and after it. Those could stop at 0.05 eV/Å, so either may be a shelf and no true minimum.", "top_above_the_reactants_eV": {"rev-vdW-DF2": 0.79, "r²SCAN+rVV10": 0.8, "optB88-vdW": 0.85, "RPBE": 0.83, "range": "0.06 eV, 7% of their mean size (0.06 eV without RPBE)"}, "reaction_energy_eV": {"rev-vdW-DF2": -0.5, "r²SCAN+rVV10": -0.57, "optB88-vdW": -0.41, "RPBE": -0.5, "range": "0.16 eV, 32% of their mean size (0.16 eV without RPBE)", "signs": "agree"}, "rates": {"about": "By transition-state theory, at kT/h over the highest in free energy of the top and the two sides, with no tunnelling, diffusion or count of equivalent paths. Where two fragments meet, a constant is per site, and is to be multiplied by both coverages. The adsorbate's atoms vibrate harmonically on a rigid slab, with imaginary modes and those under 50 cm⁻¹ raised to that, which understates the entropy of what is loosely bound.", "°C": [200, 300, 400], "forward": {"rev-vdW-DF2_zero_point_change_to_the_top_eV": -0.04, "rev-vdW-DF2_prefactor_over_the_top_at_300_°C_per_s": "7.7e+12", "log10_rate_constant_per_s": {"rev-vdW-DF2": [4.9, 6.3, 7.4], "r²SCAN+rVV10": [4.8, 6.2, 7.2], "optB88-vdW": [4.2, 5.8, 6.9], "RPBE": [4.4, 5.9, 7.0], "range": [0.7, 0.5, 0.5], "range_without_RPBE": [0.7, 0.5, 0.5]}}, "backward": {"rev-vdW-DF2_zero_point_change_to_the_top_eV": -0.01, "rev-vdW-DF2_prefactor_over_the_top_at_300_°C_per_s": "4.8e+12", "log10_rate_constant_per_s": {"rev-vdW-DF2": [-0.9, 1.5, 3.1], "r²SCAN+rVV10": [-1.8, 0.7, 2.5], "optB88-vdW": [-0.6, 1.7, 3.4], "RPBE": [-1.4, 1.1, 2.8], "range": [1.2, 1.0, 0.9], "range_without_RPBE": [1.2, 1.0, 0.9]}}}, "in_rev-vdW-DF2": {"apart": {"B2*": "B to 2 Al and 1 Rh (×2)", "B*": "B to 2 Al and 2 Rh"}, "along_the_path": {"before": {"eV_against_the_top_on_the_structures_mesh": -0.8, "parting_B1–B2_Å": 1.67, "bonded": "B to 2 Al and 2 Rh; B to 1 Al and 2 Rh"}, "top": {"eV_against_the_top_on_the_structures_mesh": 0.0, "parting_B1–B2_Å": 2.55, "bonded": "B to 2 Al and 2 Rh (×2)"}, "after": {"eV_against_the_top_on_the_structures_mesh": -0.04, "parting_B1–B2_Å": 2.91, "bonded": "B to 2 Al and 2 Rh (×2)"}}, "at_the_top": {"bonds_to_the_slab_Å": {"B1–Al(s)": [2.06, 2.06], "B1–Rh(s)": [2.07, 2.17], "B2–Rh(s)": [1.93, 1.96], "B2–Al(s)": [2.4, 2.56]}, "bader_charge_e": -0.94, "bader_charges_e": {"B1": -0.97, "B2": 0.03}, "work_function_eV": {"clean": 5.05, "with_it": 5.07}, "d_band_centre_of_the_bonded_atoms_when_clean_eV": -1.61, "largest_move_of_a_slab_atom_Å": 0.46, "wavenumbers_cm-1": "71i 340 427 540 567 663", "structure_Å": "B1 0.00 0.00 0.77; B2 0.77 -2.40 1.15; Al(s) 1.17 1.52 0.04; Al(s) -1.17 -1.53 0.02; Rh(s) 1.66 -1.13 -0.05; Rh(s) -1.54 1.09 -0.08; Al(s) 2.68 -3.69 0.04; Rh(s) 0.09 -3.71 -0.10"}}, "run_times": ["a search for a fragment's poses with the learned potential PET-MAD (66 atoms): 118 s on 16 vCPUs (Intel Xeon).", "a search for a step's saddles with the learned potential PET-MAD (66 atoms): 608 s on 16 vCPUs (AMD EPYC).", "rev-vdW-DF2 search for a saddle and its ends in our DFT code, with the learned potential PET-MAD choosing the steps (66 atoms): 189 s on 16 vCPUs (Intel Xeon).", "rev-vdW-DF2 relaxation of a slab in our DFT code (64 atoms): 21 s on 16 vCPUs (AMD EPYC).", "rev-vdW-DF2 single point on a slab in our DFT code, with a search for lower electronic states, 3 runs (64 to 66 atoms): 17 to 188 s each on 16 vCPUs (AMD EPYC).", "r²SCAN+rVV10 single point on a slab in our DFT code, with a search for lower electronic states, 2 runs (64 to 66 atoms): 75 to 99 s each on 16 vCPUs (AMD EPYC).", "optB88-vdW single point on a slab in our DFT code, with a search for lower electronic states, 2 runs (64 to 66 atoms): 27 to 43 s each on 16 vCPUs (AMD EPYC).", "RPBE single point on a slab in our DFT code, with a search for lower electronic states, 2 runs (64 to 66 atoms): 16 to 27 s each on 16 vCPUs (AMD EPYC).", "searches for saddles and their ends with a learned potential, and not DFT (66 atoms): 10 s on one shared H100.", "rev-vdW-DF2 force constants of an adsorbate by finite differences in our DFT code (66 atoms): 99 s on 16 vCPUs (AMD EPYC)."]}